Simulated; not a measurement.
{"formula": "Zr6IrSn2", "space_group": "P-62m", "property": "Bader charges", "method": {"name": "r²SCAN, with Bader's analysis of the density", "program": "our DFT code", "known_error": "In our tests on over 100 crystals, our DFT code's and VASP's mean charges of an element differed by 0.01 e in the median, and by about 0.3 e at most, in perchlorates, where our DFT code's match a calculation with all the electrons."}, "notes": ["Sites are numbered by element in the order of the structure's list, and are given only where an element's atoms differ by 0.05 e or more.", "A Bader charge is not an oxidation state: in a salt it's usually smaller, and in an alloy it also counts how the atoms share the space.", "Our own script averages the atoms' charges, and gives any maximum of the density on a bond between two like atoms of a non-metal or metalloid to those atoms.", "Electrons between the atoms, as in an electride, count as an atom's unless the density has a maximum there.", "The values leave out spin–orbit coupling."], "values": {"mean_charges_e": {"Zr": 1.06, "Ir": -2.8, "Sn": -1.79}, "charges_of_unlike_sites_e": {"Zr1": 0.98, "Zr2": 1.14}, "mean_basin_volumes_Å3": {"Zr": 18.0, "Ir": 29.0, "Sn": 30.7}}, "structure": {"cell": {"a": 8.024, "c": 3.556}, "sites": [["Zr", "3f", 0.3989, 0, 0], ["Zr", "3g", 0.7496, 0, 0.5], ["Ir", "1a", 0, 0, 0], ["Sn", "2d", "1/3", "2/3", 0.5]], "relaxed_in": "r²SCAN", "starting_structure": "a calculated one from the Alexandria database"}, "ground_state": {"method": "r²SCAN", "program": "our DFT code", "energy_above_hull_meV_per_atom": 4, "magnetic_order": "none"}, "run_times": {"this_property": ["Our DFT code, r²SCAN single point with Bader charges (9 atoms, 504 k-points): 34 s on 4 vCPUs (AMD EPYC)."]}}